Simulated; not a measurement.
{"formula": "Ca2SnVO6", "space_group": "P2_1/c", "property": "infrared spectrum", "method": {"name": "r²SCAN+U (U = 1 eV on V), from the harmonic vibrations at Γ and the Born charges, with those charges from Berry phases, and with the electronic permittivity in HSE06", "program": "dft", "known_error": "In our tests of r²SCAN on 200 measured infrared and Raman lines of 41 crystals, half of the frequencies were within 1.6% and nine in ten within 7%, soft ones worst, but no intensity was compared with a measurement; none of those tests was on a magnet."}, "notes": ["In our tests HSE06's electronic permittivity was 5% below the measured one in MnO, and 7 to 25% below PBEsol+U's in four oxides.", "By symmetry, the optical modes are 12Ag + 12Bg, seen in Raman spectra alone; and 17Au + 16Bu, seen in infrared spectra alone.", "Only a few kinds of bond are examined in naming a mode's motion, so it may also stretch others.", "The lines are at their harmonic, transverse frequencies. Stability away from Γ wasn't calculated. Intensities are areas, averaged over directions and for a mole of the formula as it's written. A relative one has the largest as 100, and is null where symmetry forbids the line. Brackets give the direction of the field that is absorbed. Only the main shares of the kinetic energy are given.", "The values leave out spin–orbit coupling.", "The remaining notes are on the crystal's structure and ground state.", "r²SCAN+U can choose the wrong magnetic order, or give one to a crystal that really has none.", "A U can give moments to a compound with one d electron that really has none, as it does the metal SrVO₃, and VO₂, whose ions really pair."], "caution": "Some of these results are doubtful; see the notes after them.", "values": {"infrared_active_lines": 33, "strongest_line_cm-1": 379, "its_intensity_km_per_mol": 1137, "total_intensity_km_per_mol": 11710, "highest_polar_longitudinal_frequency_cm-1": 771, "lines": [{"frequency_cm-1": 119, "symmetry": "Au (∥ b)", "relative_intensity": 1, "raman_active": false, "kinetic_energy": "Sn 44%, Ca 26%, O 25%"}, {"frequency_cm-1": 126, "symmetry": "Bu (⊥ b)", "relative_intensity": 9, "raman_active": false, "kinetic_energy": "Sn 65%, O 20%"}, {"frequency_cm-1": 145, "symmetry": "Au (∥ b)", "relative_intensity": 9, "raman_active": false, "kinetic_energy": "V 33%, Ca 31%, Sn 25%"}, {"frequency_cm-1": 158, "symmetry": "Bu (⊥ b)", "relative_intensity": 7, "raman_active": false, "kinetic_energy": "Ca 52%, V 33%"}, {"frequency_cm-1": 164, "symmetry": "Ag", "relative_intensity": null, "raman_active": true, "kinetic_energy": "O 75%, Ca 25%"}, {"frequency_cm-1": 171, "symmetry": "Au (∥ b)", "relative_intensity": 5, "raman_active": false, "kinetic_energy": "Ca 56%, Sn 36%"}, {"frequency_cm-1": 175, "symmetry": "Bu (⊥ b)", "relative_intensity": 53, "raman_active": false, "kinetic_energy": "Ca 46%, O 43%"}, {"frequency_cm-1": 176, "symmetry": "Ag", "relative_intensity": null, "raman_active": true, "kinetic_energy": "Ca 89%"}, {"frequency_cm-1": 180, "symmetry": "Au (∥ b)", "relative_intensity": 6, "raman_active": false, "kinetic_energy": "Sn 36%, Ca 35%, V 23%"}, {"frequency_cm-1": 186, "symmetry": "Bg", "relative_intensity": null, "raman_active": true, "kinetic_energy": "Ca 86%"}, {"frequency_cm-1": 199, "symmetry": "Ag", "relative_intensity": null, "raman_active": true, "kinetic_energy": "Ca 86%"}, {"frequency_cm-1": 201, "symmetry": "Bg", "relative_intensity": null, "raman_active": true, "kinetic_energy": "O 85%, Ca 15%"}, {"frequency_cm-1": 212, "symmetry": "Au (∥ b)", "relative_intensity": 2, "raman_active": false, "kinetic_energy": "Ca 36%, Sn 30%, O 25%"}, {"frequency_cm-1": 213, "symmetry": "Bu (⊥ b)", "relative_intensity": 26, "raman_active": false, "kinetic_energy": "Ca 59%, O 25%"}, {"frequency_cm-1": 217, "symmetry": "Bg", "relative_intensity": null, "raman_active": true, "kinetic_energy": "O 73%, Ca 27%"}, {"frequency_cm-1": 223, "symmetry": "Au (∥ b)", "relative_intensity": 9, "raman_active": false, "kinetic_energy": "O 51%, Ca 25%, V 17%"}, {"frequency_cm-1": 233, "symmetry": "Bg", "relative_intensity": null, "raman_active": true, "kinetic_energy": "Ca 69%, O 31%"}, {"frequency_cm-1": 239, "symmetry": "Bu (⊥ b)", "relative_intensity": 97, "raman_active": false, "kinetic_energy": "O 53%, Sn 28%"}, {"frequency_cm-1": 247, "symmetry": "Au (∥ b)", "relative_intensity": 22, "raman_active": false, "kinetic_energy": "O 64%, Sn 17%"}, {"frequency_cm-1": 248, "symmetry": "Bg", "relative_intensity": null, "raman_active": true, "kinetic_energy": "Ca 74%, O 26%"}, {"frequency_cm-1": 262, "symmetry": "Ag", "relative_intensity": null, "raman_active": true, "kinetic_energy": "Ca 76%, O 24%"}, {"frequency_cm-1": 266, "symmetry": "Bu (⊥ b)", "relative_intensity": 57, "raman_active": false, "kinetic_energy": "Sn 42%, O 38%"}, {"frequency_cm-1": 277, "symmetry": "Au (∥ b)", "relative_intensity": 72, "raman_active": false, "kinetic_energy": "O 66%, Ca 18%"}, {"frequency_cm-1": 285, "symmetry": "Ag", "relative_intensity": null, "raman_active": true, "kinetic_energy": "O 98%"}, {"frequency_cm-1": 292, "symmetry": "Au (∥ b)", "relative_intensity": 44, "raman_active": false, "kinetic_energy": "O 68%, V 21%"}, {"frequency_cm-1": 298, "symmetry": "Bu (⊥ b)", "relative_intensity": 4, "raman_active": false, "kinetic_energy": "O 40%, Ca 30%, V 18%"}, {"frequency_cm-1": 311, "symmetry": "Bu (⊥ b)", "relative_intensity": 47, "raman_active": false, "kinetic_energy": "O 65%"}, {"frequency_cm-1": 312, "symmetry": "Ag", "relative_intensity": null, "raman_active": true, "kinetic_energy": "O 89%"}, {"frequency_cm-1": 329, "symmetry": "Bu (⊥ b)", "relative_intensity": 15, "raman_active": false, "kinetic_energy": "V 43%, O 41%"}, {"frequency_cm-1": 338, "symmetry": "Au (∥ b)", "relative_intensity": 46, "raman_active": false, "kinetic_energy": "O 62%, V 26%"}, {"frequency_cm-1": 344, "symmetry": "Bg", "relative_intensity": null, "raman_active": true, "kinetic_energy": "O 85%"}, {"frequency_cm-1": 350, "symmetry": "Au (∥ b)", "relative_intensity": 36, "raman_active": false, "kinetic_energy": "V 39%, O 32%, Ca 20%"}, {"frequency_cm-1": 353, "symmetry": "Ag", "relative_intensity": null, "raman_active": true, "kinetic_energy": "O 91%"}, {"frequency_cm-1": 355, "symmetry": "Bg", "relative_intensity": null, "raman_active": true, "kinetic_energy": "O 95%"}, {"frequency_cm-1": 373, "symmetry": "Bu (⊥ b)", "relative_intensity": 73, "raman_active": false, "kinetic_energy": "V 49%, O 37%"}, {"frequency_cm-1": 377, "symmetry": "Au (∥ b)", "relative_intensity": 9, "raman_active": false, "kinetic_energy": "O 43%, V 34%"}, {"frequency_cm-1": 379, "symmetry": "Bu (⊥ b)", "relative_intensity": 100, "raman_active": false, "kinetic_energy": "O 49%, V 33%"}, {"frequency_cm-1": 403, "symmetry": "Bu (⊥ b)", "relative_intensity": 15, "raman_active": false, "kinetic_energy": "O 78%, V 15%"}, {"frequency_cm-1": 431, "symmetry": "Ag", "relative_intensity": null, "raman_active": true, "kinetic_energy": "O 100%"}, {"frequency_cm-1": 444, "symmetry": "Bg", "relative_intensity": null, "raman_active": true, "kinetic_energy": "O 97%"}, {"frequency_cm-1": 448, "symmetry": "Bu (⊥ b)", "relative_intensity": 5, "raman_active": false, "kinetic_energy": "O 58%, V 27%"}, {"frequency_cm-1": 450, "symmetry": "Ag", "relative_intensity": null, "raman_active": true, "kinetic_energy": "O 100%"}, {"frequency_cm-1": 453, "symmetry": "Au (∥ b)", "relative_intensity": 5, "raman_active": false, "kinetic_energy": "O 56%, V 28%"}, {"frequency_cm-1": 477, "symmetry": "Bg", "relative_intensity": null, "raman_active": true, "kinetic_energy": "O 100%"}, {"frequency_cm-1": 492, "symmetry": "Bg", "relative_intensity": null, "raman_active": true, "kinetic_energy": "O 99%", "motion": "stretches V–O"}, {"frequency_cm-1": 496, "symmetry": "Ag", "relative_intensity": null, "raman_active": true, "kinetic_energy": "O 100%"}, {"frequency_cm-1": 512, "symmetry": "Au (∥ b)", "relative_intensity": 19, "raman_active": false, "kinetic_energy": "O 69%, V 21%"}, {"frequency_cm-1": 532, "symmetry": "Ag", "relative_intensity": null, "raman_active": true, "kinetic_energy": "O 100%", "motion": "stretches V–O"}, {"frequency_cm-1": 548, "symmetry": "Bu (⊥ b)", "relative_intensity": 7, "raman_active": false, "kinetic_energy": "O 95%", "motion": "stretches V–O"}, {"frequency_cm-1": 548, "symmetry": "Au (∥ b)", "relative_intensity": 33, "raman_active": false, "kinetic_energy": "O 93%", "motion": "stretches V–O"}, {"frequency_cm-1": 571, "symmetry": "Au (∥ b)", "relative_intensity": 7, "raman_active": false, "kinetic_energy": "O 95%", "motion": "stretches V–O"}, {"frequency_cm-1": 591, "symmetry": "Bu (⊥ b)", "relative_intensity": 92, "raman_active": false, "kinetic_energy": "O 96%", "motion": "stretches V–O"}, {"frequency_cm-1": 592, "symmetry": "Au (∥ b)", "relative_intensity": 35, "raman_active": false, "kinetic_energy": "O 95%", "motion": "stretches V–O"}, {"frequency_cm-1": 601, "symmetry": "Bu (⊥ b)", "relative_intensity": 65, "raman_active": false, "kinetic_energy": "O 96%", "motion": "stretches V–O"}, {"frequency_cm-1": 695, "symmetry": "Bg", "relative_intensity": null, "raman_active": true, "kinetic_energy": "O 98%", "motion": "stretches V–O"}, {"frequency_cm-1": 741, "symmetry": "Bg", "relative_intensity": null, "raman_active": true, "kinetic_energy": "O 100%", "motion": "stretches V–O"}, {"frequency_cm-1": 759, "symmetry": "Ag", "relative_intensity": null, "raman_active": true, "kinetic_energy": "O 100%", "motion": "stretches V–O"}]}, "structure": {"cell": {"a": 5.383, "b": 5.553, "c": 9.403, "beta": 124.38}, "sites": [["Ca", "4e", 0.262, 0.0508, 0.7504], ["Sn", "2a", 0, 0, 0], ["V", "2d", 0.5, 0, 0.5], ["O", "4e", 0.1638, 0.0303, 0.255], ["O", "4e", 0.2622, 0.6936, 0.0438], ["O", "4e", 0.3528, 0.2092, 0.0506]], "relaxed_in": "r²SCAN+U (U = 1 eV on V)", "starting_structure": "a calculated one from the Alexandria database"}, "ground_state": {"method": "r²SCAN+U", "program": "dft", "energy_above_hull_meV_per_atom": 28, "magnetic_order": "ferromagnetic"}, "notes_on_the_results": {"notes": ["The second strongest line, at 239 cm⁻¹, is 97% as strong as the strongest, so a small error could make them change places.", "The Born charges, as means over directions and each element's atoms, are 2.42 for Ca, 4.96 for Sn, 5.54 for V and −2.56 for O. A line's dipole needn't follow from the mean Born charges, since their principal values run from −4.53 to −1.64 for O."]}, "run_times": {"this_property": ["r²SCAN+U finite-difference Γ-point phonons with their ground state (20 atoms, 96 k-points, spin-polarised): 19 min on 16 vCPUs (Intel Xeon).", "r²SCAN+U single point with Berry-phase polarisation, 31 runs (20 atoms, 245 k-points, spin-polarised): 31 s to 3.3 min each on 16 vCPUs, summing to 61 min.", "HSE06 single point (20 atoms, 36 k-points, spin-polarised): 5.4 min on 16 vCPUs (Intel Xeon).", "HSE06 DFPT permittivity and Born charges with their ground state (20 atoms, 36 k-points, further k-points of its own for the field's response, spin-polarised): 16 min on 32 vCPUs (Intel Xeon).", "Together these used 31 vCPU-hours."]}}